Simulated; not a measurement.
{"reaction": "[Cu(C₂O₄)(H₂O)]⁻ + C₂O₄²⁻ ⇌ [Cu(C₂O₄)₂]³⁻ + H₂O", "what": "Binding of C₂O₄²⁻, to give Cu(I) with 2 × oxalate, at a net charge of −3", "ligand": {"name": "oxalate", "as_a_neutral_molecule": "C₂H₂O₄", "SMILES_without_its_movable_protons,_and_with_its_donors_numbered": "[O-:1]C(=[O:2])C([O-:3])=[O:4]"}, "about": "An equilibrium in water at 25 °C and infinite dilution, of the sort that decides what wet etches, cleans and polishes dissolve and keep in solution. A complex here has one central atom, and is given in its lowest form found, with whatever number of bound waters that has. Ions and ligands are crossed to fill series, so many of these species would really precipitate, polymerise or react further, or form too slowly to be seen, and none of that is considered.", "series": ["Binding of C₂O₄²⁻, to give M(I) with 2 × oxalate, at a net charge of −3", "Binding of L, with a charge of −2, to give Cu(I) with 2 × L, at a net charge of −3", "Binding of C₂O₄²⁻, to give Cu(I) with n × oxalate, at a net charge of +1 − 2n"], "method": {"solvent": "There are two models of the water, both inside a continuum. The fuller one gives each solute 12 explicit outer waters, beyond any that are bound to its centre. The other has no outer waters. The continuum has no hydrogen bonds, and hydrates small or highly charged ions too weakly, so without outer waters a reaction that neutralises charge is often too favourable by many powers of ten.", "structures": "The learned potential OrbMol-v2, with a cheap continuum and corrections from DFT, searched the number of bound waters, the donors, the protons' places, the shape and the conformation. The lowest forms were then relaxed in B3LYP-D4 by PySCF, in C-PCM water with SMD's radii, with def2-SVP on H to F, def2-TZVP on heavier atoms (less the main groups' f functions), and diffuse functions on N, chalcogens and halogens. They were ranked by their free energy in ωB97M-V, the main method, less 8 kJ/mol for each bound water, which is our estimate of its gain from outer waters. The lowest was given outer waters, as were any close second and any likely form with one or two more bound waters, which may last only among outer ones. The lowest of those was then taken, by that method and the potential's vibrations, or by DFT's own where those were in doubt. It's used in every method. The model with no outer waters uses the form from which that cluster was begun, which needn't be its own lowest. Except under its clusters, a species is described below as it is with no outer waters.", "outer_waters": "The learned potential searched about 250 arrangements of the outer waters on that form, and B3LYP-D4 relaxed the whole of the likeliest cluster in which the solute keeps its protons and ligands. Its vibrations are from one-sided differences of DFT's forces, less the potential's estimate of their anharmonic error. A solute X has the chemical potential of X(H₂O)₁₂, less that of (H₂O)₁₂ at a twelfth of the liquid's concentration. One minimum so stands for the liquid's many arrangements. Bound waters may come off as it relaxes, which leaves more than 12 outer ones, and those further ones are subtracted at water's own chemical potential. The solute's conformation isn't searched again among the waters, so it may keep an inner hydrogen bond that they would really open. A free ligand, or an ion with only water's ligands, usually has the mean of two or three independent searches. Any CCSD(T) value with outer waters is ωB97M-V's, plus what CCSD(T) changes in the reaction without them, in which each proton is for this counted as H₃O⁺ less H₂O. There is none if a species has another form among the waters.", "free_energies": "All methods share the terms for nuclear motion: a rigid rotor with B3LYP-D4's unscaled harmonic vibrations, from differences of its forces, with Grimme's free-rotor entropy for modes under about 100 cm⁻¹. Small imaginary wavenumbers, which waters' nearly free turns often give, count as real. The terms include the spin's multiplicity and the symmetry number, which for a complex and its clusters is that of its donors on the nearest ideal polyhedron, halved if it's chiral and its ligand isn't. A linear complex has the whole molecule's, if that is larger. Other forms, conformers and orbital degeneracy aren't counted. Solutes are at 1 mol/L, and water is the pure liquid.", "energies": "Final energies are single points by PySCF, in the def2-TZVPD basis with density fitting, in SMD's continuum of water at 25 °C, with SMD18's radii for Br and I and at least 2 Å for each metal. Elements past Kr have def2's scalar-relativistic core potentials, and there is no other relativity, no spin–orbit coupling and no counterpoise correction. The second continuum is C-PCM, with 1.2 times the van der Waals radii (1.32 Å for H, and at least 2.4 Å for metals) and no surface tensions. The values in a vacuum are on the same structures. There most ions with two or more negative charges don't bind their last electrons, which only the basis holds in.", "water": "With outer waters, a water molecule's chemical potential is the step from (H₂O)₁₂ to (H₂O)₁₃, by the means of about 16 searches of each. Without them, it's that of one molecule in the continuum, at 55.34 mol/L.", "properties": "Charges, spins and Wiberg's bond orders are of ωB97M-V's orbitals in SMD, in intrinsic atomic orbitals that are built on the free atoms' Hartree–Fock orbitals. The frontier levels are that calculation's too, where the lowest empty one is often a diffuse state, and the dipole is about the centre of mass.", "tests": "Of 464 species that were searched again with twice the starts, 13 came out over 14 kJ/mol lower with outer waters, which is 2.5 powers of ten in a constant, and 13 as much higher. The largest fall was 25 kJ/mol. Of 925 searches of outer waters on ions that had several, 1 ended over 25 kJ/mol above their middle one, or the lower of two. Such a stray is left out, but wouldn't be noticed in a complex with a ligand, which nearly always has only one. In 189 reactions with no outer waters, ωB97M-V/def2-QZVPPD was 2.9 kJ/mol from the main method on average (4.2% of their free energies' mean size). In 189 reactions with no outer waters, ωB97M-V by Psi4 was 0.9 kJ/mol from the main method on average (1.3% of their free energies' mean size).", "runs": "The runs below include those on rival forms, whose warnings needn't apply to the forms that are used."}, "results": [{"model": "with 12 outer waters", "equation": "[Cu(C₂O₄)(H₂O)]⁻ + C₂O₄²⁻ ⇌ [Cu(C₂O₄)₂]³⁻ + H₂O", "known_error": "Against 553 binding constants that were measured, or follow from measured constants, ωB97M-V's values with 12 outer waters were 2.5 powers of ten off on average (50% of their mean size), with a mean error of +1.8. The other methods' average misses were: PBE0-D3(BJ) 3.3, r²SCAN-D4 2.9, CCSD(T) 2.5 (on 131). Between like-charged cases that differ only in the ion or the ligand, the 2741 changes were off by 67% of their measured mean size, and 92% of the 1754 of a power of ten or more had the right sign. Within one oxidation state, the 2708 changes were off by 67% of their measured mean size, and 92% of the 1736 of a power of ten or more had the right sign. The check of ωB97M-V, whose marks were 2 powers of ten, 50% and 85%, was missed. For the 172 with a ligand that we class, like this one, as binding by two donors, the mean error was +2.3, with a standard deviation of 1.8. For the 3 with this case's charges, the mean error was +1.6. For the 5 with this ion, the mean error was −1.1, with a standard deviation of 1.3. For the 9 with this ligand, the mean error was +1.9, with a standard deviation of 1.5.", "scatter": "Independent searches of one solute's outer waters scatter by about 6 kJ/mol, which here is a standard deviation of about 1.5 in the value.", "log₁₀ K of binding": {"ωB97M-V": 0.2, "PBE0-D3(BJ)": -0.2, "r²SCAN-D4": 0.0}, "agreement": "The 3 methods differ in sign, and span 0.4. They share the structures and the model of the water, whose errors aren't in that spread."}, {"model": "with no outer waters", "equation": "[Cu(C₂O₄)(H₂O)]⁻ + C₂O₄²⁻ ⇌ [Cu(C₂O₄)₂]³⁻ + H₂O", "known_error": "Against 553 binding constants that were measured, or follow from measured constants, ωB97M-V's values with no outer waters were 9.3 powers of ten off on average (185% of their mean size), with a mean error of +9.3. The other methods' average misses were: PBE0-D3(BJ) 10.0, r²SCAN-D4 10.1, LC-ωPBE-D3(BJ) 10.4, CCSD(T) 9.1 (on 188). Between like-charged cases that differ only in the ion or the ligand, the 2741 changes were off by 121% of their measured mean size, and 93% of the 1754 of a power of ten or more had the right sign. Within one oxidation state, the 2708 changes were off by 120% of their measured mean size, and 93% of the 1736 of a power of ten or more had the right sign. The check of ωB97M-V, whose marks were 2 powers of ten, 50% and 85%, was missed. For the 172 with a ligand that we class, like this one, as binding by two donors, the mean error was +9.8, with a standard deviation of 4.6. For the 3 with this case's charges, the mean error was +9.1. For the 5 with this ion, the mean error was +1.9, with a standard deviation of 2.8. For the 9 with this ligand, the mean error was +8.8, with a standard deviation of 1.9.", "log₁₀ K of binding": {"ωB97M-V": 2.5, "PBE0-D3(BJ)": 2.8, "r²SCAN-D4": 4.1, "LC-ωPBE-D3(BJ)": 2.6}, "agreement": "The 4 methods agree in sign, and span 1.6, or 64% of ωB97M-V's value. They share the structures and the model of the water, whose errors aren't in that spread.", "in_another_continuum": {"ωB97M-V in C-PCM": 4.5}}], "free_energy's_parts_kJ_per_mol": {"ωB97M-V energy in a vacuum": 202.3, "ωB97M-V SMD solvation": -233.1, "B3LYP-D4 nuclear motion, with spin and symmetry": 16.7, "total with no outer waters": -14.1, "ωB97M-V change to the model with outer waters": 12.9, "total with 12 outer waters": -1.3}, "species": [{"species": "[Cu(C₂O₄)(H₂O)]⁻", "spin": "singlet", "coordination_number": 3, "shape": "distorted T-shaped", "opposite_each_other": ["H₂O and carboxyl O of C₂O₄"], "bonds_to_the_centre": [{"donor": "carboxyl O of C₂O₄", "B3LYP-D4_lengths_Å": [1.97, 2.195], "ωB97M-V_bond_orders": [0.18, 0.08]}, {"donor": "H₂O", "B3LYP-D4_lengths_Å": [1.962], "ωB97M-V_bond_orders": [0.17]}], "ωB97M-V_charges_e": {"Cu": 0.74, "C₂O₄": -1.83, "H₂O": 0.1}, "most_positive_proton": {"on": "O", "ωB97M-V_charge_e": 0.442, "B3LYP-D4_bond_length_Å": 0.972}, "ωB97M-V_levels_eV": {"highest filled": -8.289, "lowest empty": 0.639}, "ωB97M-V_dipole_D": 19.88, "ωB97M-V_SMD_solvation_energy_kJ_per_mol": -379.4, "B3LYP-D4_zero_point_energy_kJ_per_mol": 130.4, "symmetry_number": 1, "searched": {"relaxations by the learned potential": 660, "constitutions ranked by DFT": 46, "forms that DFT began to relax": 12}, "other_forms": [{"form": "[Cu(C₂O₄)(H₂O)₂]⁻", "spin": "singlet", "shape": "tetrahedral", "donors": {"carboxyl O of C₂O₄": 2, "H₂O": 2}, "free_energy_above_it_with_no_outer_waters_kJ_per_mol": {"ωB97M-V": 14.0, "PBE0-D3(BJ)": 15.4, "r²SCAN-D4": 12.4, "LC-ωPBE-D3(BJ)": 17.3}}, {"form": "[Cu(C₂O₄)(H₂O)₂]⁻", "spin": "singlet", "shape": "T-shaped", "donors": {"carboxyl O of C₂O₄": 1, "H₂O": 2}, "free_energy_above_it_with_no_outer_waters_kJ_per_mol": {"ωB97M-V": 24.4, "PBE0-D3(BJ)": 20.0, "r²SCAN-D4": 17.6, "LC-ωPBE-D3(BJ)": 26.3}}], "forms_compared_with_outer_waters": {"about": "Each is from its own search, and as DFT left it. Their free energies are by ωB97M-V and the learned potential's vibrations, and are unsure by about 10 kJ/mol. ", "forms": [{"form": "[Cu(C₂O₄)(H₂O)]⁻", "spin": "singlet", "shape": "T-shaped", "donors": {"carboxyl O of C₂O₄": 2, "H₂O": 1}, "free_energy_kJ_per_mol": 0}, {"form": "[Cu(C₂O₄)(H₂O)₂]⁻", "spin": "singlet", "shape": "seesaw", "donors": {"carboxyl O of C₂O₄": 2, "H₂O": 2}, "free_energy_kJ_per_mol": 6}]}, "its_clusters_with_outer_waters": [{"hydrogen_bonds_given_to_the_outer_waters": 2, "hydrogen_bonds_taken_from_them": 7, "ωB97M-V_charge_on_them_e": -0.2, "B3LYP-D4_bonds_to_the_centre_Å": {"carboxyl O of C₂O₄": [1.956, 2.272], "H₂O": [1.93]}, "ωB97M-V_chemical_potential_less_that_with_no_outer_waters_kJ_per_mol": -8.5}]}, {"species": "C₂O₄²⁻", "spin": "singlet", "ωB97M-V_most_negative_donor's_charge_e": -0.78, "ωB97M-V_levels_eV": {"highest filled": -8.676, "lowest empty": 1.176}, "ωB97M-V_dipole_D": 0.0, "ωB97M-V_SMD_solvation_energy_kJ_per_mol": -932.7, "B3LYP-D4_zero_point_energy_kJ_per_mol": 61.3, "symmetry_number": 4, "searched": {"relaxations by the learned potential": 176, "constitutions ranked by DFT": 1, "forms that DFT began to relax": 2}, "its_clusters_with_outer_waters": [{"hydrogen_bonds_given_to_the_outer_waters": 0, "hydrogen_bonds_taken_from_them": 8, "ωB97M-V_charge_on_them_e": -0.58, "ωB97M-V_chemical_potential_less_that_with_no_outer_waters_kJ_per_mol": -24.8}, {"hydrogen_bonds_given_to_the_outer_waters": 0, "hydrogen_bonds_taken_from_them": 8, "ωB97M-V_charge_on_them_e": -0.53, "ωB97M-V_chemical_potential_less_that_with_no_outer_waters_kJ_per_mol": -19.6}, {"hydrogen_bonds_given_to_the_outer_waters": 0, "hydrogen_bonds_taken_from_them": 8, "ωB97M-V_charge_on_them_e": -0.59, "ωB97M-V_chemical_potential_less_that_with_no_outer_waters_kJ_per_mol": -25.5}]}, {"species": "[Cu(C₂O₄)₂]³⁻", "spin": "singlet", "coordination_number": 3, "shape": "distorted T-shaped", "bonds_to_the_centre": [{"donor": "carboxyl O of C₂O₄", "B3LYP-D4_lengths_Å": [1.914, 1.952, 2.291], "ωB97M-V_bond_orders": [0.23, 0.18, 0.06]}], "ωB97M-V_charges_e": {"Cu": 0.69, "C₂O₄, on average": -1.85}, "ωB97M-V_levels_eV": {"highest filled": -8.004, "lowest empty": 0.982}, "ωB97M-V_dipole_D": 6.23, "ωB97M-V_SMD_solvation_energy_kJ_per_mol": -1514.3, "B3LYP-D4_zero_point_energy_kJ_per_mol": 131.4, "symmetry_number": 1, "searched": {"relaxations by the learned potential": 924, "constitutions ranked by DFT": 36, "forms that DFT began to relax": 12}, "other_forms": [{"form": "[Cu(C₂O₄)₂]³⁻", "spin": "singlet", "shape": "tetrahedral", "donors": {"carboxyl O of C₂O₄": 4}, "free_energy_above_it_with_no_outer_waters_kJ_per_mol": {"ωB97M-V": -2.6, "PBE0-D3(BJ)": 2.2, "r²SCAN-D4": 1.5, "LC-ωPBE-D3(BJ)": -1.0}}], "B3LYP-D4_atoms_Å": "Cu 0.000 0.000 0.000; O -0.023 2.181 -4.385; C 0.821 2.280 -3.457; O 1.648 3.212 -3.282; C 0.854 1.128 -2.434; O 0.146 1.316 -1.382; O 1.541 0.119 -2.679; O -1.773 -1.447 -0.116; C -1.762 -2.194 0.902; O -2.581 -3.100 1.168; C -0.592 -1.950 1.932; O 0.237 -1.020 1.647; O -0.532 -2.657 2.952", "forms_compared_with_outer_waters": {"about": "Each is from its own search, and as DFT left it. Their free energies are by ωB97M-V and the learned potential's vibrations, and are unsure by about 10 kJ/mol. ", "forms": [{"form": "[Cu(C₂O₄)₂]³⁻", "spin": "singlet", "shape": "T-shaped", "donors": {"carboxyl O of C₂O₄": 3}, "free_energy_kJ_per_mol": 0}, {"form": "[Cu(C₂O₄)₂]³⁻", "spin": "singlet", "shape": "seesaw", "donors": {"carboxyl O of C₂O₄": 4}, "free_energy_kJ_per_mol": 22}]}, "its_clusters_with_outer_waters": [{"hydrogen_bonds_given_to_the_outer_waters": 0, "hydrogen_bonds_taken_from_them": 10, "ωB97M-V_charge_on_them_e": -0.66, "B3LYP-D4_bonds_to_the_centre_Å": {"carboxyl O of C₂O₄": [1.911, 1.966, 2.255]}, "ωB97M-V_chemical_potential_less_that_with_no_outer_waters_kJ_per_mol": -28.0}], "the_first_cluster's_B3LYP-D4_atoms_Å": "Cu 0.000 0.000 0.000; O 1.029 1.828 -4.480; C 1.668 1.805 -3.400; O 2.611 2.582 -3.068; C 1.283 0.735 -2.369; O 0.558 1.160 -1.413; O 1.704 -0.426 -2.533; O -1.189 -1.866 -0.435; C -1.201 -2.609 0.585; O -1.662 -3.767 0.649; C -0.566 -1.988 1.883; O -0.205 -0.766 1.798; O -0.450 -2.696 2.897; O 1.733 3.694 -6.431; H 2.553 4.039 -6.021; H 1.434 3.030 -5.768; O -1.271 -2.247 -3.164; H -1.254 -2.113 -2.188; H -1.188 -1.354 -3.569; O -3.724 -3.250 -3.852; H -2.834 -2.901 -3.591; H -3.716 -4.175 -3.565; O 2.510 -1.979 -0.336; H 2.935 -1.268 0.198; H 2.154 -1.498 -1.113; O 3.539 2.422 -0.446; H 3.243 2.454 -1.387; H 4.400 2.865 -0.440; O -1.960 -5.575 2.678; H -1.803 -4.862 2.012; H -1.552 -5.237 3.489; O 1.901 0.217 3.266; H 1.984 -0.530 3.898; H 1.100 -0.048 2.757; O 3.669 0.090 1.120; H 3.570 0.906 0.581; H 3.070 0.196 1.896; O 3.982 4.250 -4.780; H 3.963 5.119 -4.352; H 3.498 3.655 -4.157; O -1.202 0.197 -4.538; H -1.393 -0.011 -5.465; H -0.394 0.765 -4.565; O 1.530 -2.156 4.748; H 0.778 -2.331 4.130; H 1.114 -1.995 5.608; O 1.760 5.123 -2.098; H 2.039 4.248 -2.436; H 1.829 5.037 -1.136"}], "run_times": ["a search by a learned potential (OrbMol-v2, with a cheap continuum), with single points by B3LYP-D4 in C-PCM water in PySCF, 2 runs (13 to 16 atoms): 131 to 249 s each on 16 vCPUs (AMD EPYC, Intel Xeon).", "relaxation of the likeliest forms by B3LYP-D4 in C-PCM water, in PySCF, 5 runs (13 to 19 atoms): 82 to 646 s each on 8 vCPUs (AMD EPYC).", "a search by a learned potential (OrbMol-v2, with a cheap continuum), with single points and forces by B3LYP-D4 in C-PCM water in PySCF, 4 runs (13 to 19 atoms): 192 to 398 s each on 16 vCPUs (AMD EPYC).", "a search by a learned potential (OrbMol-v2, with a cheap continuum), with single points by B3LYP-D4 in C-PCM water in PySCF, 2 runs (3 to 6 atoms): 18 to 52 s each on 8 vCPUs (AMD EPYC).", "relaxation of the likeliest forms by B3LYP-D4 in C-PCM water, in PySCF, 2 runs (3 to 6 atoms): 17 to 27 s each on 4 vCPUs (AMD EPYC).", "vibrations by B3LYP-D4 in C-PCM water, in PySCF, 3 runs (3 to 10 atoms): 5 to 228 s each on 4 vCPUs (AMD EPYC, Intel Xeon).", "def2-TZVPD single points in PySCF, in four functionals in SMD water, and in ωB97M-V also in C-PCM and a vacuum, 12 runs (3 to 16 atoms): 11 to 713 s each on 4 vCPUs (AMD EPYC, Intel Xeon).", "vibrations by B3LYP-D4 in C-PCM water, in PySCF, 4 runs (13 atoms): 178 to 194 s each on 16 vCPUs (AMD EPYC, Intel Xeon).", "a search of outer waters by a learned potential (OrbMol-v2, with a cheap continuum), 7 runs (42 to 49 atoms): 415 to 1,134 s each on 32 vCPUs (AMD EPYC, Intel Xeon).", "relaxation with outer waters by B3LYP-D4 in C-PCM water, in PySCF, 7 runs (42 to 49 atoms): 564 to 2,362 s each on 16 vCPUs (AMD EPYC, Intel Xeon).", "def2-TZVPD single points in PySCF, in three functionals in SMD water, 5 runs (42 to 49 atoms): 539 to 1,198 s each on 16 vCPUs (AMD EPYC).", "vibrations with outer waters by B3LYP-D4 in C-PCM water, in PySCF, 7 runs (42 to 49 atoms): 1,283 to 2,527 s each on 32 vCPUs (AMD EPYC, Intel Xeon).", "def2-TZVPD single points in PySCF, in three functionals in SMD water, 2 runs (49 atoms): 982 to 1,042 s each on 32 vCPUs (AMD EPYC)."]}